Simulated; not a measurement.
{"title": "On fluorinated monoclinic HfO₂(-111), with 18.3 F per nm², SiCl₂(CH₃)₂ hands one Cl to one Hf atom, and leaves with one of the surface's halogen atoms", "sort": "barrier of a ligand exchange", "process": "A model of a step in thermal atomic layer etching. Materials and reagents are varied systematically, so this pair needn't be a known or workable etch.", "equation": "F* + SiCl₂(CH₃)₂ → Cl* + SiFCl(CH₃)₂", "notation": "A star marks what is bound to the surface. Each gas is the one written molecule, though some would condense or form dimers, as those of Al and Ga do strongly.", "surface": "fluorinated monoclinic HfO₂(-111), with 18.3 F per nm². The reacting atom is one of the top Hf atoms, chosen for its bonds to F. It starts with 5 F and 3 O as neighbours, of which 1 F is terminal. Only paths that hand the ligand to that atom were searched.", "series": [{"series": "On fluorides and fluorinated surfaces, SiCl₂(CH₃)₂ hands one Cl to a metal atom, and leaves with one of the surface's halogen atoms", "what_changes": "the surface", "here": "fluorinated monoclinic HfO₂(-111), with 18.3 F per nm²"}, {"series": "On fluorinated monoclinic HfO₂(-111), with 18.3 F per nm², a reagent hands one Cl to one Hf atom, and leaves with one of the surface's halogen atoms", "what_changes": "the reagent", "here": "SiCl₂(CH₃)₂"}, {"series": "On fluorinated monoclinic HfO₂(-111), with 18.3 F per nm², a compound of Si hands one Cl to one Hf atom, and leaves with one of the surface's halogen atoms", "what_changes": "the ligands that stay", "here": "SiCl₂(CH₃)₂"}], "method": {"slab": "The slab was cut from the bulk crystal, with 3 trilayers, of which the lowest is held. Some of the top layer's O were each exchanged for two F, at places that were sought with the learned potential PET-MAD and ranked in r²SCAN+rVV10. That layer is an oxyfluoride, with about a quarter of the F below the surface. Its back has the same ending, which is held too. For this record DFT relaxed all but the 48 held atoms of the slab's 132 (Hf₃₆O₄₈F₄₈), in a periodic cell of 11.87 by 12.09 Å at 114° (1.31 nm²) that is 30 Å high.", "dft": "Plane-wave PAW DFT, with a cutoff of 570 eV (around which the plane waves fade out), the Γ point alone, Gaussian smearing of 0.02 eV and a dipole correction. Each gas is one molecule in a box, at the same cutoff. Structures were converged on r²SCAN+rVV10's own forces, to 0.03 eV/Å unless a doubt says otherwise, by our optimiser, in which a learned potential only chooses the next point. Each energy is then a single point with a search for lower electronic states, magnetic ones included. The values in HSE06-D3(BJ), rev-vdW-DF2, RPBE and ωB97M-V are such single points on r²SCAN+rVV10's structures, and not those methods' own minima or saddles. RPBE has no dispersion term, so can put a state that dispersion binds, as it does a large adsorbed molecule, far too high.", "search": "Paths were searched with the potential PET-MAD (PET-MAD-S 1.6, learned from r²SCAN without spin), with D3(BJ) added. From 30 choices of reacting atoms it relaxed 284 poses with the bonds half made, tried to climb from 51 of them to saddles, and drove the bonds from 20 other starts, and found 32 paths, repeats included. The choices were of these sorts: Si goes to a terminal F of the same Hf atom; Si goes to a terminal F that isn't bonded to that Hf atom; Si goes to a bridging F of the same Hf atom; Si goes to a bridging F that isn't bonded to that Hf atom. 7 of the lowest paths were then tried in the DFT run that gave the path that was first chosen. Each saddle has a negative curvature in DFT, and was followed down on both sides. A lower path, or another reaction altogether, may exist. Any barrier between the gas and the path's start wasn't searched for in DFT. Where a path's products lie above its saddle, it was ranked mostly by their energy in the potential. The potential also searched for deeper bound states, from about 30 starts in which the ligand had already passed. In r²SCAN+rVV10, none had a rise to the products over 0.1 eV above the path's largest.", "zero_point_terms": "They are harmonic, from the vibrations of 13 atoms at and around the reacting bonds, with all the others held.", "warnings": "The optimiser's points go through the program's interface for dynamics, which can warn of a trajectory's energy whenever the search jumps to an unrelated structure. A real change of electronic state at a given structure shows against its single point, and is then listed as a doubt."}, "known_errors": ["This sort missed our check against the temperatures at which chlorosilanes begin to exchange Cl for F on fluoride powders, which tests only an order. Over 14 cases, the path's highest point over the free reagent in r²SCAN+rVV10 put 16 of 22 like pairs (73%) in the measured order, where the mark was 75% and chance gives 50%. No other reagent or sort of surface was tested. Si(CH₃)₄, which doesn't react, lay above SiCl₄ on 5 of the 5 fluorides that have both values, where the mark was 5 of 6. No single step's measured barrier was found.", "A search with twice the effort and another seed led DFT to a highest saddle or a product over 0.1 eV lower in 8 of 28 repeated cases (by up to 1.19 eV), and to another sort of outcome in 3. On bare oxides alone, it found a lower one in 4 of 7. A finer k-mesh changed 14 cases' energies by 0.003 eV on average (0.4% of their mean size), and by at most 0.01.", "Molecules and crystals passed our check of the changes between like cases, against measured or tabulated enthalpies, which include the vibrations that these energies lack. r²SCAN+rVV10's mean errors, with their shares of the enthalpies' mean size, were 0.17 eV (5%) for 19 sublimations of halides, 0.10 eV (9%) for 13 gaseous dimers and adducts, 0.31 eV (33%) for 9 gas reactions that each exchange two to four F for Cl (half of it from InF₃ alone) and 0.33 eV (35%) for 4 reactions that form gaseous acetylacetonates. In the first two groups its values mostly lie above the enthalpies. On r²SCAN+rVV10's structures the four shares were 4, 8, 50 and 52% in HSE06-D3(BJ); 11, 10, 39 and 46% in rev-vdW-DF2; 43, 42, 41 and 53% in RPBE; 4, 5, 35 and 24% in ωB97M-V.", "Energies are electronic ones, extrapolated to no smearing, with no zero-point, thermal or entropy terms and no spin–orbit coupling. They hold for this slab and coverage, and the slab's size wasn't varied for this case."], "doubts": ["Some of these results are doubtful; see the notes after them."], "reacting_bonds": {"site_and_mechanism": "Si goes to a terminal F of the same Hf atom", "bonds_to_form": ["Cl135–Hf112", "Si133–F131"], "bonds_to_break": ["Si133–Cl135"], "bonds_free_to_break_or_stay": ["F131–Hf112"]}, "outcome": "One saddle was found on the path. The step's largest rise is from the adsorbed complex to the products apart. ", "values": [{"quantity": "barrier", "definition": "The energy of the saddle less that of the adsorbed complex. The path itself starts 0.13 eV above the latter, and no barrier between those two was calculated.", "eV": {"r²SCAN+rVV10": 1.04, "HSE06-D3(BJ)": 1.14, "rev-vdW-DF2": 1.05, "RPBE": 1.45, "ωB97M-V": 0.99}, "agreement": "The slab's 4 methods with dispersion span 0.15 eV, or 14% of r²SCAN+rVV10's value.", "zero_point_term_to_add_eV": {"r²SCAN+rVV10": 0.0}}, {"quantity": "saddle's energy from the gas", "definition": "The energy of the saddle less that of the reactants apart. It's negative where the saddle lies below the gas's level.", "eV": {"r²SCAN+rVV10": 0.48, "HSE06-D3(BJ)": 0.44, "rev-vdW-DF2": 0.62, "RPBE": 1.79, "ωB97M-V": 0.4}, "agreement": "The slab's 4 methods with dispersion agree on the sign, and span 0.22 eV, or 46% of r²SCAN+rVV10's value. RPBE, without dispersion, has the same sign as r²SCAN+rVV10.", "zero_point_term_to_add_eV": {"r²SCAN+rVV10": 0.03}}, {"quantity": "reverse barrier", "definition": "The energy of the saddle less that of the path's end.", "eV": {"r²SCAN+rVV10": 0.88, "HSE06-D3(BJ)": 0.92, "rev-vdW-DF2": 0.78, "RPBE": 0.63, "ωB97M-V": 0.92}, "agreement": "The slab's 4 methods with dispersion span 0.14 eV, or 16% of r²SCAN+rVV10's value.", "zero_point_term_to_add_eV": {"r²SCAN+rVV10": -0.01}}, {"quantity": "largest rise", "definition": "Each method's own largest rise from one state to a later one, between the reactants and the products, among the states that it calculated. In r²SCAN+rVV10 it's from the adsorbed complex to the products apart.", "eV": {"r²SCAN+rVV10": 1.4, "HSE06-D3(BJ)": 1.47, "rev-vdW-DF2": 1.29, "RPBE": 1.79, "ωB97M-V": 1.37}, "agreement": "The slab's 4 methods with dispersion span 0.18 eV, or 13% of r²SCAN+rVV10's value.", "zero_point_term_to_add_eV": {"r²SCAN+rVV10": -0.02}}, {"quantity": "adsorption energy", "definition": "The energy of the adsorbed complex less that of the reactants apart. It's negative where the gas binds, before it reacts. Only places near the reacting sites were searched.", "eV": {"r²SCAN+rVV10": -0.57, "HSE06-D3(BJ)": -0.7, "rev-vdW-DF2": -0.44, "RPBE": 0.33, "ωB97M-V": -0.6}, "agreement": "The slab's 4 methods with dispersion agree on the sign, and span 0.26 eV, or 46% of r²SCAN+rVV10's value. RPBE, without dispersion, has the opposite sign to r²SCAN+rVV10.", "zero_point_term_to_add_eV": {"r²SCAN+rVV10": 0.02}}, {"quantity": "reaction energy", "definition": "The energy of the products apart less that of the reactants apart. It's negative where the step releases energy. The surface after was relaxed from this path's end, and may not be in its lowest form.", "eV": {"r²SCAN+rVV10": 0.83, "HSE06-D3(BJ)": 0.77, "rev-vdW-DF2": 0.85, "RPBE": 1.21, "ωB97M-V": 0.77}, "agreement": "The slab's 4 methods with dispersion agree on the sign, and span 0.08 eV, or 10% of r²SCAN+rVV10's value. RPBE, without dispersion, has the same sign as r²SCAN+rVV10.", "zero_point_term_to_add_eV": {"r²SCAN+rVV10": 0.01}}, {"quantity": "reaction energy before anything leaves", "definition": "The energy of the path's end less that of the reactants apart.", "eV": {"r²SCAN+rVV10": -0.41, "HSE06-D3(BJ)": -0.48, "rev-vdW-DF2": -0.17, "RPBE": 1.16, "ωB97M-V": -0.53}, "agreement": "The slab's 4 methods with dispersion agree on the sign, and span 0.36 eV, or 88% of r²SCAN+rVV10's value. RPBE, without dispersion, has the opposite sign to r²SCAN+rVV10.", "zero_point_term_to_add_eV": {"r²SCAN+rVV10": 0.04}}, {"quantity": "desorption energy of what leaves", "definition": "The energy of the products apart less that of the path's end. It includes the surface's relaxation afterwards, and no barrier to it was searched for.", "eV": {"r²SCAN+rVV10": 1.24, "HSE06-D3(BJ)": 1.25, "rev-vdW-DF2": 1.02, "RPBE": 0.05, "ωB97M-V": 1.3}, "agreement": "The slab's 4 methods with dispersion agree on the sign, and span 0.28 eV, or 23% of r²SCAN+rVV10's value. RPBE, without dispersion, has the same sign as r²SCAN+rVV10.", "zero_point_term_to_add_eV": {"r²SCAN+rVV10": -0.03}}, {"quantity": "reaction energy once the surface has settled", "definition": "The same equation's energy, with the surface after in the lowest form that a separate search found for the ligand on that atom. It was relaxed by DFT, at a cutoff of 570 eV throughout, and no path to it was calculated. This record's doubts don't cover that form.", "eV": {"r²SCAN+rVV10": -0.05, "rev-vdW-DF2": -0.01, "RPBE": 0.15, "HSE06-D3(BJ)": -0.09, "ωB97M-V": -0.08}, "agreement": "The slab's 4 methods with dispersion agree on the sign, and span 0.08 eV. RPBE, without dispersion, has the opposite sign to r²SCAN+rVV10."}], "rate_constants": {"about": "log₁₀ of rates in s⁻¹ over one saddle at one site, by harmonic transition-state theory. Each takes its method's energies, and r²SCAN+rVV10's quantum vibrations of the atoms that the zero-point terms cover, with those under 50 cm⁻¹ raised to that. The spread is that of the methods with dispersion. It isn't the whole error, since tunnelling, other paths, anharmonic motion and the other atoms' entropy are left out. None is given where a barrier is too low for the theory, or from a molecule that the method binds by under 3kT. They haven't been checked against measurements, and aren't rates of growth or etching.", "tables": [{"of": "From the gas over the saddle. It's for a free site and an ideal gas at 1 Torr, and holds while adsorbed molecules mostly desorb again. None is given where they would mostly fill the site. The products lie above this saddle, so the whole step can be far slower.", "rates": [{"celsius": 150, "log10_per_second": {"r²SCAN+rVV10": -6.5, "HSE06-D3(BJ)": -6.0, "rev-vdW-DF2": -8.1, "RPBE": -22.1, "ωB97M-V": -5.5}, "spread_in_decades": 2.6}, {"celsius": 250, "log10_per_second": {"r²SCAN+rVV10": -5.2, "HSE06-D3(BJ)": -4.8, "rev-vdW-DF2": -6.5, "RPBE": -17.8, "ωB97M-V": -4.4}, "spread_in_decades": 2.1}, {"celsius": 350, "log10_per_second": {"r²SCAN+rVV10": -4.3, "HSE06-D3(BJ)": -4.0, "rev-vdW-DF2": -5.4, "RPBE": -14.9, "ωB97M-V": -3.7}, "spread_in_decades": 1.7}]}, {"of": "From the adsorbed complex over the saddle. The molecule can desorb instead, so this doesn't rank gases by how readily they react. The products lie above this saddle, so the whole step can be far slower.", "rates": [{"celsius": 150, "log10_per_second": {"r²SCAN+rVV10": -0.8, "HSE06-D3(BJ)": -2.0, "rev-vdW-DF2": -1.0, "RPBE": null, "ωB97M-V": -0.2}, "spread_in_decades": 1.8}, {"celsius": 250, "log10_per_second": {"r²SCAN+rVV10": 1.5, "HSE06-D3(BJ)": 0.6, "rev-vdW-DF2": 1.4, "RPBE": null, "ωB97M-V": 2.0}, "spread_in_decades": 1.4}, {"celsius": 350, "log10_per_second": {"r²SCAN+rVV10": 3.1, "HSE06-D3(BJ)": 2.4, "rev-vdW-DF2": 3.0, "RPBE": null, "ωB97M-V": 3.5}, "spread_in_decades": 1.1}]}, {"of": "Backwards from the path's end over the saddle. The molecule can desorb instead, so this doesn't rank gases by how readily they react.", "rates": [{"celsius": 150, "log10_per_second": {"r²SCAN+rVV10": 2.0, "HSE06-D3(BJ)": 1.6, "rev-vdW-DF2": 3.2, "RPBE": null, "ωB97M-V": 1.5}, "spread_in_decades": 1.7}, {"celsius": 250, "log10_per_second": {"r²SCAN+rVV10": 4.0, "HSE06-D3(BJ)": 3.7, "rev-vdW-DF2": 4.9, "RPBE": null, "ωB97M-V": 3.6}, "spread_in_decades": 1.3}, {"celsius": 350, "log10_per_second": {"r²SCAN+rVV10": 5.3, "HSE06-D3(BJ)": 5.1, "rev-vdW-DF2": 6.1, "RPBE": null, "ωB97M-V": 5.0}, "spread_in_decades": 1.1}]}]}, "states": {"about": "All of these are r²SCAN+rVV10's, unless a key names another method. An atom's number is its place in the cell, and a bonded neighbour is any atom within about 1.3 times the sum of the covalent radii, which at a saddle can be a mere contact. Energies count from the surface before the step, with any arriving gas far away. An imaginary wavenumber is from DFT's curvature along a direction that the optimiser's model gave, so its size is a lower limit. A slab's gap and edges are those of the whole thin slab at its k-points, surface states and underside included, so they aren't the material's own. Where a molecule has no bound empty level, its LUMO is a state of its box. The dipole is the whole cell's, and is positive where its positive end is on top.", "in_order": [{"state": "the surface before the step", "is": "a minimum", "lengths_Å": {"F131–Hf112": 1.89}, "bonded_neighbours_Å": {"Hf112": "F131 1.89, F102 2.18, F119 2.21, F122 2.32, F116 2.42, O109 2.02, O89 2.15, O86 2.17", "F131": "Hf112 1.89"}, "bader_charges_e": {"Hf112": 2.82, "F131": -0.67}, "gap_eV": {"r²SCAN+rVV10": 5.26, "HSE06-D3(BJ)": 6.45}, "band_edges_from_the_vacuum_eV": {"r²SCAN+rVV10": {"highest_filled": -9.73, "lowest_empty": -4.48}, "HSE06-D3(BJ)": {"highest_filled": -10.62, "lowest_empty": -4.17}}, "dipole_e_Å": 0.02}, {"state": "the arriving gas", "is": "a molecule of SiC₂H₆Cl₂", "lengths_Å": {"Si133–Cl135": 2.06}, "bonded_neighbours_Å": {"Si133": "C136 1.85, C140 1.85, Cl134 2.06, Cl135 2.06", "Cl135": "Si133 2.06"}, "bader_charges_e": {"Si133": 2.97, "Cl135": -0.79}, "homo_lumo_gap_eV": {"r²SCAN+rVV10": 7.34, "HSE06-D3(BJ)": 7.61}}, {"state": "the adsorbed complex", "is": "a minimum off the path, the lowest that was found with the gas whole, which may lie at another site", "energy_eV": -0.57, "lengths_Å": {"Si133–Cl135": 2.05, "Cl134–Hf104": 3.26, "Cl134–F125": 2.81}, "bonded_neighbours_Å": {"Hf104": "O109 1.95, O83 1.99, O91 2.25, F125 2.03, F117 2.04, F94 2.13, F101 2.36", "F125": "Hf104 2.03, Hf106 2.21", "Si133": "C136 1.84, C140 1.84, Cl135 2.05, Cl134 2.11", "Cl134": "Si133 2.11", "Cl135": "Si133 2.05"}, "bader_charges_e": {"Hf104": 2.78, "F125": -0.73, "Si133": 2.95, "Cl134": -0.78, "Cl135": -0.79, "sum over the atoms from the gas": 0.06}, "gap_eV": {"r²SCAN+rVV10": 3.52, "HSE06-D3(BJ)": 4.44}, "dipole_e_Å": 0.05, "other_bonds_since_the_reactants": "Hf107–F124 parted"}, {"state": "the path's start", "is": "a minimum", "energy_eV": -0.43, "lengths_Å": {"Cl135–Hf112": 4.01, "Si133–F131": 3.55, "Si133–Cl135": 2.08, "F131–Hf112": 1.89}}, {"state": "the saddle", "is": "a saddle", "energy_eV": 0.48, "lengths_Å": {"Cl135–Hf112": 2.74, "Si133–F131": 1.92, "Si133–Cl135": 2.35, "F131–Hf112": 2.06}, "angles_deg": {"Si133–Cl135–Hf112": 89, "F131–Hf112–Cl135": 63, "Cl135–Si133–F131": 73, "Hf112–F131–Si133": 129}, "imaginary_wavenumber_per_cm": 92, "bonded_neighbours_Å": {"Hf112": "O109 2.01, O86 2.20, O89 2.21, F131 2.06, F119 2.15, F102 2.23, F122 2.26, F116 2.45, Cl135 2.74", "F131": "Si133 1.92, Hf112 2.06", "Si133": "C140 1.84, C136 1.87, F131 1.92, Cl134 2.12, Cl135 2.35", "Cl135": "Si133 2.35, Hf112 2.74"}, "bader_charges_e": {"Hf112": 2.82, "F131": -0.81, "Si133": 2.95, "Cl135": -0.69}, "gap_eV": {"r²SCAN+rVV10": 3.52, "HSE06-D3(BJ)": 4.46}, "dipole_e_Å": 0.4}, {"state": "the path's end", "is": "a minimum", "energy_eV": -0.41, "lengths_Å": {"Cl135–Hf112": 2.72, "Si133–F131": 1.68, "Si133–Cl135": 3.72, "F131–Hf112": 2.21}, "bonded_neighbours_Å": {"Hf112": "O109 2.01, O86 2.10, O89 2.11, F119 2.18, F122 2.21, F131 2.21, F102 2.21, F116 2.61, Cl135 2.72", "F131": "Si133 1.68, Hf112 2.21", "Si133": "F131 1.68, C140 1.83, C136 1.83, Cl134 2.04", "Cl135": "Hf104 2.62, Hf112 2.72"}, "bader_charges_e": {"Hf112": 2.81, "F131": -0.86, "Si133": 3.05, "Cl135": -0.65}, "gap_eV": {"r²SCAN+rVV10": 4.67, "HSE06-D3(BJ)": 5.73}, "dipole_e_Å": 0.92, "other_bonds_since_the_reactants": "Hf104–Cl135 formed"}, {"state": "the surface after the step", "is": "a minimum", "lengths_Å": {"Cl135–Hf112": 2.61}, "bonded_neighbours_Å": {"Hf112": "O109 2.00, O86 2.06, O89 2.07, F119 2.18, F102 2.23, F122 2.24, F116 2.48, Cl135 2.61", "Cl135": "Hf112 2.61, Hf104 2.71"}, "bader_charges_e": {"Hf112": 2.76, "Cl135": -0.63}, "gap_eV": {"r²SCAN+rVV10": 4.6, "HSE06-D3(BJ)": 5.68}, "band_edges_from_the_vacuum_eV": {"r²SCAN+rVV10": {"highest_filled": -8.91, "lowest_empty": -4.31}, "HSE06-D3(BJ)": {"highest_filled": -9.64, "lowest_empty": -3.96}}, "dipole_e_Å": 0.2, "other_bonds_since_the_reactants": "Hf104–Cl135 formed"}, {"state": "the leaving gas", "is": "a molecule of SiC₂H₆ClF", "lengths_Å": {"Si133–F131": 1.6}, "bonded_neighbours_Å": {"F131": "Si133 1.60", "Si133": "F131 1.60, C140 1.84, C136 1.84, Cl134 2.06"}, "bader_charges_e": {"F131": -0.87, "Si133": 3.08}, "homo_lumo_gap_eV": {"r²SCAN+rVV10": 7.42, "HSE06-D3(BJ)": 7.71}}]}, "structures": {"about": "Positions in Å of the reacting groups and the atoms that hold them, with the vacuum along +z. The minima and saddles are r²SCAN+rVV10's. The slab is periodic in its plane, so two bonded atoms may be printed a cell apart.", "the path's start": "Hf104 -1.82 -0.40 14.58; Hf112 -1.41 3.30 15.03; F131 -1.07 3.87 16.80; Si133 -2.23 2.16 19.69; Cl134 -3.78 3.36 19.06; Cl135 -1.78 0.82 18.16; C136 -2.80 1.16 21.13; H137 -2.02 0.48 21.46; H138 -3.05 1.82 21.97; H139 -3.68 0.58 20.87; C140 -0.73 3.19 20.00; H141 -0.44 3.73 19.10; H142 -0.92 3.91 20.80; H143 0.10 2.55 20.31", "the saddle": "Hf104 -1.83 -0.40 14.56; Hf112 -1.41 3.26 15.14; F131 -0.83 4.34 16.79; Si133 -1.37 4.14 18.62; Cl134 -2.06 6.12 18.37; Cl135 -1.72 2.06 17.58; C136 -2.61 3.63 19.92; H137 -2.37 2.65 20.33; H138 -2.61 4.37 20.71; H139 -3.62 3.58 19.50; C140 0.36 4.11 19.26; H141 1.06 4.56 18.56; H142 0.39 4.66 20.20; H143 0.67 3.08 19.46", "the path's end": "Hf104 -1.85 -0.33 14.70; Hf112 -1.46 3.15 14.97; F131 -1.10 4.09 16.94; Si133 -1.32 4.44 18.57; Cl134 -1.79 6.43 18.58; Cl135 -1.57 1.17 16.83; C136 -2.77 3.48 19.14; H137 -2.57 2.41 19.17; H138 -3.04 3.82 20.15; H139 -3.63 3.66 18.49; C140 0.32 4.10 19.30; H141 1.08 4.72 18.83; H142 0.32 4.29 20.37; H143 0.58 3.05 19.14"}, "notes_on_the_results": {"doubts": ["This path leaves the surface 0.88 eV above its lowest form, so its reaction energy, and any rise to its products, overstate what the exchange has to cost."]}, "run_times": ["search for a molecule's low forms with the learned potential OrbMol-v2, 2 runs (11 atoms): 19 s each on 8 vCPUs (AMD EPYC).", "search for the step's paths with the learned potential PET-MAD and D3(BJ) (143 atoms): 4,966 s on 16 vCPUs (Intel Xeon).", "r²SCAN+rVV10 relaxation, with the learned potential PET-MAD choosing the steps, 14 runs (132 to 143 atoms): 49 to 393 s each on 16 vCPUs (AMD EPYC, AMD EPYC 9755, Intel Xeon, Intel Xeon 6975P-C).", "r²SCAN+rVV10 single point, with a search for lower electronic states, 23 runs (132 to 143 atoms): 122 to 415 s each on 16 vCPUs (AMD EPYC, AMD EPYC 9755, Intel Xeon, Intel Xeon 6975P-C, Intel Xeon Platinum 8488C).", "r²SCAN+rVV10 relaxation of a molecule in the DFT code, with the learned potential PET-MAD choosing the steps, 3 runs (11 atoms): 19 to 37 s each on 8 vCPUs (AMD EPYC).", "r²SCAN+rVV10 single point of a molecule in the DFT code, with a search for lower electronic states, 5 runs (11 atoms): 28 to 54 s each on 8 vCPUs (AMD EPYC).", "r²SCAN+rVV10 search for saddles and their ends in the DFT code, with the learned potential PET-MAD choosing the steps (143 atoms): 2,970 s on 16 vCPUs (AMD EPYC).", "rev-vdW-DF2 single point of a molecule in the DFT code, with a search for lower electronic states, 4 runs (11 atoms): 26 to 43 s each on 8 vCPUs (AMD EPYC).", "RPBE single point of a molecule in the DFT code, with a search for lower electronic states, 4 runs (11 atoms): 14 to 17 s each on 8 vCPUs (AMD EPYC).", "HSE06-D3(BJ) single point of a molecule in the DFT code, with a search for lower electronic states, 4 runs (11 atoms): 33 to 36 s each on 8 vCPUs (AMD EPYC).", "ωB97M-V single point of a molecule in the DFT code, with a search for lower electronic states, 2 runs (11 atoms): 110 to 112 s each on 8 vCPUs (AMD EPYC).", "rev-vdW-DF2 single point, with a search for lower electronic states, 3 runs (132 to 143 atoms): 61 to 157 s each on 16 vCPUs (AMD EPYC).", "RPBE single point, with a search for lower electronic states, 3 runs (132 to 143 atoms): 55 to 105 s each on 16 vCPUs (AMD EPYC, Intel Xeon).", "HSE06-D3(BJ) single point, with a search for lower electronic states (132 atoms): 24 s on one H200.", "ωB97M-V single point, with a search for lower electronic states (132 atoms): 54 s on one H200.", "rev-vdW-DF2 single points on 5 structures in the DFT code, with a search for lower electronic states (143 atoms): 597 s on 16 vCPUs (AMD EPYC).", "RPBE single points on 5 structures in the DFT code, with a search for lower electronic states (143 atoms): 570 s on 16 vCPUs (Intel Xeon).", "HSE06-D3(BJ) single points on 5 structures in the DFT code, with a search for lower electronic states (143 atoms): 124 s on one H200.", "ωB97M-V single points on 5 structures in the DFT code, with a search for lower electronic states (143 atoms): 330 s on one H200.", "r²SCAN+rVV10 force constants by finite differences in the DFT code, 12 runs (132 to 143 atoms): 157 to 1,892 s each on 16 vCPUs (AMD EPYC).", "r²SCAN+rVV10 force constants by finite differences in the DFT code, 2 runs (11 atoms): 260 to 457 s each on 8 vCPUs (AMD EPYC).", "HSE06-D3(BJ) single point, with a search for lower electronic states (143 atoms): 705 s on 16 vCPUs (AMD EPYC).", "a run of the DFT code that needed more memory (143 atoms): 2,362 s on 16 vCPUs (Intel Xeon).", "ωB97M-V single point, with a search for lower electronic states (143 atoms): 1,731 s on 32 vCPUs (Intel Xeon).", "search for bound states with the learned potential PET-MAD and D3(BJ), 2 runs (143 atoms): 329 to 400 s each on 16 vCPUs (Intel Xeon).", "r²SCAN+rVV10 search for a saddle and its ends in the DFT code, with the learned potential PET-MAD choosing the steps (143 atoms): 671 s on 16 vCPUs (AMD EPYC).", "rev-vdW-DF2 single points on 3 structures in the DFT code, with a search for lower electronic states (143 atoms): 226 s on 16 vCPUs (AMD EPYC).", "RPBE single points on 3 structures in the DFT code, with a search for lower electronic states (143 atoms): 174 s on 16 vCPUs (AMD EPYC).", "HSE06-D3(BJ) single points on 3 structures in the DFT code, with a search for lower electronic states (143 atoms): 90 s on one H100.", "ωB97M-V single points on 3 structures in the DFT code, with a search for lower electronic states (143 atoms): 222 s on one H100.", "search for low forms with the learned potential PET-MAD and D3(BJ) (132 atoms): 1,632 s on 16 vCPUs (AMD EPYC).", "HSE06-D3(BJ) single point, with a search for lower electronic states (132 atoms): 23 s on one H100.", "ωB97M-V single point, with a search for lower electronic states (132 atoms): 61 s on one H100.", "r²SCAN+rVV10 relaxation of a molecule in the DFT code, with the learned potential OrbMol-v2 choosing the steps, 2 runs (11 atoms): 19 to 20 s each on 16 vCPUs (AMD EPYC).", "a run of the DFT code that needed more memory, 2 runs (11 atoms): 52 to 53 s each on 8 vCPUs (AMD EPYC).", "ωB97M-V single point of a molecule in the DFT code, with a search for lower electronic states, 2 runs (11 atoms): 19 to 21 s each on one H200."]}